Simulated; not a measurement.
{"formula": "ZnHf(SO4)3", "space_group": "R3c", "property": "surface energy and band edges", "of": {"face": "(1 0 -1 0)", "terminations": ["2 O, with 2 O at 0.26 Å and SO2 at 0.88 Å beneath it as cut", "2 O, with 2 O at 0.21 Å and S at 0.83 Å beneath it as cut"]}, "method": {"name": "r²SCAN on a slab", "program": "dft"}, "notes": ["The cut parts a slightly buckled plane of atoms, and a face that ends in the whole plane can have very different values.", "The cut breaks 4.0 Hf–O (2.05 to 2.07 Å) and 4.0 Zn–O (2.05 Å) bonds per nm², for the two new faces together.", "The slab's two sides differ, so its energy and stress are their means, and any pair of numbers is in the order of the terminations.", "The slab is bare and stoichiometric. A learned potential (PET-OMat) chose its cut and starting positions, from which r²SCAN relaxed it, with its middle held.", "The values leave out spin–orbit coupling.", "The remaining notes are on the crystal's structure and ground state.", "The gap in r²SCAN is typically 20 to 30% too narrow, by our tests."], "caution": "Some of these results are doubtful; see the notes after them.", "values": {"mean_surface_energy_J_per_m2": null, "ionisation_energy_eV": null, "electron_affinity_eV": null}, "structure": {"cell": {"a": 8.683, "c": 22.781}, "sites": [["Zn", "6a", 0, 0, 0.0016], ["Hf", "6a", 0, 0, 0.2086], ["S", "18b", 0.0095, 0.2933, 0.1023], ["O", "18b", 0.0334, 0.2084, 0.7596], ["O", "18b", 0.0443, 0.2155, 0.0513], ["O", "18b", 0.1573, 0.4615, 0.8216], ["O", "18b", 0.1545, 0.47, 0.1139]], "relaxed_in": "r²SCAN", "starting_structure": "a calculated one from the Materials Project", "slab": {"atoms": 238, "thickness_A": 17.5, "surface_cell": {"a": 8.68, "b": 22.78, "gamma": 90.0}}}, "ground_state": {"method": "r²SCAN", "program": "dft", "energy_above_hull_meV_per_atom": 0, "magnetic_order": "none"}, "notes_on_the_results": {"notes": ["More than 3.5 Å below the face, neighbouring atoms move 0.9 Å against each other as the slab relaxes, so it may no longer be a piece of this crystal. So its figures are unreliable, and none is given as a value."], "on_the_method": {"known_error": "None applies, since it gives no value."}}, "run_times": {"this_property": ["The learned potential PET-OMat, first guess at the structure, which DFT may not use (34 atoms): 17 s on 4 vCPUs (AMD EPYC).", "The learned potential PET-OMat, screening and relaxations of candidate slabs, 8 runs: from 12 s (at most 128 atoms) to 15 min (at most 200 atoms, 6 faces) on 16 vCPUs (AMD EPYC), summing to 56 min.", "r²SCAN single point, 17 runs: from 40 s (102 atoms, 2 k-points, cell with vacuum) to 22 min (204 atoms, 20 k-points, cell with vacuum) on 16 vCPUs, summing to 93 min.", "r²SCAN single point, 5 runs (34 atoms): from 55 s to 1.8 min (both of those: 36 k-points) on 4 vCPUs (Intel Xeon), summing to 6.6 min.", "r²SCAN single point (238 atoms, 21 k-points, cell with vacuum): 18 min on 32 vCPUs (Intel Xeon).", "r²SCAN relaxation in a fixed cell, 4 runs (cell with vacuum): from 2.5 min (170 atoms, 4 k-points, 8 steps) to 7.8 min (170 atoms, 2 k-points, 11 steps) on 16 vCPUs, summing to 18 min.", "r²SCAN single point with band energies, 2 runs (cell with vacuum): 6.7 min (170 atoms, 6 k-points, bands at 14 k-points) and 11 min (238 atoms, 3 k-points, bands at 10 k-points) on 16 vCPUs (Intel Xeon).", "r²SCAN single point with band energies (34 atoms, 16 k-points, bands at 1 k-point): 26 s on 4 vCPUs (Intel Xeon).", "HSE06 single point with band energies (34 atoms, 16 k-points, bands at 1 k-point): 58 s on 16 vCPUs (Intel Xeon).", "HSE06 single point (102 atoms, 2 k-points, cell with vacuum): 4.2 min on 16 vCPUs (Intel Xeon).", "Together these used 60 vCPU-hours.", "These runs were for 6 cuts of its faces together."]}}